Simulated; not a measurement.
{"material": "amorphous SiO₂/largely crystalline HfO₂ with an oxide layer of 75% Zr and 25% Nd", "family": "dipole layers between amorphous silica and largely crystalline hafnia", "design": {"dopant": "Zr", "codopant": "Nd", "share": 25}, "added_cations_1e14_per_cm2": {"Nd": 1.81, "Zr": 5.44}, "method": "Learned potentials made this structure. NEP89 quenched the two films, and PET-MAD relaxed them, and then, with every mass set to 25 u, melted the middle of the stack at 5000 K, held it at 3200 K for 4.5 ps, cooled it to 1400 K in 9 ps and then to 100 K, and relaxed it. r²SCAN in our DFT code at 500 eV (PAW, Γ point, dipole correction) then relaxed it for up to 12 steps, towards 0.12 eV/Å. Atoms tagged 0 stayed where the potentials put them, and those tagged 2 moved as one body. The undoped stacks' and crystalline oxides' values were calculated beforehand in our DFT code, with the same PAW files. A threshold shift is the vacuum step of a blank, which is the same stack with a layer of HfO₂, less this stack's. The learned potential is poor for open 4f shells, so it melted La in place of Nd, and only the DFT relaxation tells the two apart. There Nd is trivalent, with its 4f electrons held in the core, so their levels are left out of the gap.", "check_against_measurements": "This method missed its check: for six elements, differences between mean shifts were 0.32 V off, where 0.25 was allowed and predicting no change gives 0.44. That supports a large change's direction, and not its size. The other quantities are unchecked. No measured shift was compared for Nd. No measured shift was compared for Zr.", "limits": "There is no silicon channel, gate metal or fixed charge, and the layer was put at the interface by hand. The potentials have no explicit long-range electrostatics. PET-MAD's energies favour large dipoles more than r²SCAN's do, so it probably exaggerates differences between layers. The slab's free faces can set its gap. The melt's height is fixed by an assumed volume for each oxide, which the added thickness mostly repeats.", "note": "This is one small glass. Its step scatters from glass to glass by 0.6 to 1.2 V, depending on the layer, so only the mean of many is a prediction. A state's shares are as our DFT code divides it among the atoms, and another division would give other shares.", "caution": "Some of these results are doubtful; see the notes after them.", "zero_of_the_shifts": "The blank only adds HfO₂ to HfO₂, which should shift nothing, yet its vacuum step lies 0.26 ± 0.05 V from that of the stack with no layer, for an unknown cause. So the zero of these shifts is unsure by about that much, and those from the blank were mostly more negative than the measured ones. This layer's mean shift is negative from the blank and positive from the stack with no layer, so the calculation doesn't show which way it moves a threshold.", "threshold_shift_of_all_cells_V": {"mean": -0.208, "standard_error": 0.073, "cells": 128, "mean_from_the_stack_with_no_layer": 0.056}, "r2SCAN": {"vacuum_step_hafnia_less_silica_eV": -1.146, "slab_gap_eV": 4.407, "highest_filled_state_shares": {"O": 0.95, "Si": 0.02, "Hf": 0.01, "Zr": 0.01, "Nd": 0.02}, "lowest_empty_state_shares": {"O": 0.39, "Si": 0.0, "Hf": 0.58, "Zr": 0.03, "Nd": 0.01}, "threshold_shift_V": -0.479, "largest_force_left_eV_per_angstrom": 1.168, "dopants": {"Nd": {"effective_coordination_number": 6.51, "oxygen_bond_angstrom": 2.447, "share_of_its_oxygens_on_Si": 0.5, "share_of_its_oxygens_on_Hf": 0.5}, "Zr": {"effective_coordination_number": 5.59, "oxygen_bond_angstrom": 2.094, "share_of_its_oxygens_on_Si": 0.38, "share_of_its_oxygens_on_Hf": 0.59}}, "Si_O_Si_bridges": 42, "oxygens_on_one_Si": 12, "O_O_bonds": 0}, "structure_from_the_learned_potentials": {"cell_angstrom": [10.5, 10.5, 29.0], "elements": "O Si O O O O O O O O O O O Si Si Si O O Si Si O O O O Si Si O Si Si O Si O Si O O O O Si O Si Si O O O Si O O O O O Si O O O O O O O Si O Si O Si O O Si Si Si Si O O O O Hf O O O Hf O O O Hf O O Hf O O Hf Hf O O Hf O O O O Hf O O O O Hf Hf O Hf O Hf Hf O Hf O O O Hf O O Hf O O Hf O O O Hf Hf O Hf O O O O Hf Hf O O Hf O O O O O Hf O O Zr O Zr O O O Zr O O Nd O Zr Nd O O Zr O Zr O O O O O", "tags": "10011000111011110011001000001110011011000111110101101001111000011100110012112122211122112221111112212122222121121222112122112111221221122111222111111111111111111111111", "positions_angstrom": [[4.436, 9.275, 13.432], [8.002, 7.991, 6.02], [7.133, 3.147, 7.391], [7.95, 6.632, 9.511], [0.932, 6.713, 10.714], [8.863, 3.274, 5.483], [6.727, 7.056, 5.633], [1.797, 2.548, 8.47], [0.542, 9.229, 11.496], [3.994, 4.096, 12.998], [6.335, 4.241, 14.481], [3.029, 1.208, 6.556], [9.167, 0.429, 11.68], [3.213, 9.683, 12.431], [0.044, 2.985, 12.003], [2.486, 4.194, 13.64], [7.755, 9.486, 5.358], [6.931, 1.698, 5.134], [5.468, 3.384, 13.352], [4.848, 6.65, 10.904], [6.109, 5.636, 7.766], [7.339, 0.576, 7.494], [0.416, 2.795, 10.472], [2.779, 5.827, 8.371], [5.842, 5.8, 6.179], [6.678, 1.872, 8.261], [9.803, 2.257, 7.938], [6.895, 0.259, 5.935], [3.84, 9.046, 9.536], [2.431, 8.158, 12.555], [0.888, 7.742, 12.018], [10.271, 7.116, 8.151], [10.006, 3.238, 6.62], [0.077, 1.82, 13.138], [6.365, 3.352, 11.959], [5.298, 10.439, 5.938], [7.77, 4.228, 9.693], [7.542, 3.158, 10.884], [10.113, 4.796, 7.066], [2.876, 5.554, 6.772], [8.895, 7.682, 8.809], [7.148, 1.897, 9.848], [8.91, 3.359, 11.895], [3.605, 9.977, 10.865], [9.968, 10.015, 10.604], [8.36, 1.44, 14.262], [8.03, 8.326, 7.604], [3.316, 6.143, 10.827], [1.516, 6.285, 6.187], [5.706, 5.476, 10.264], [9.326, 0.417, 13.374], [4.183, 9.732, 8.103], [2.384, 0.38, 13.055], [0.881, 2.665, 5.971], [4.234, 6.1, 6.048], [9.125, 8.883, 9.848], [5.214, 6.865, 12.425], [2.47, 8.217, 9.296], [2.269, 6.659, 9.714], [3.01, 3.944, 6.578], [10.464, 6.344, 6.727], [6.355, 4.455, 5.363], [4.367, 0.51, 7.141], [1.092, 4.095, 12.671], [0.249, 0.417, 9.493], [6.882, 5.479, 9.197], [2.219, 2.569, 6.89], [7.271, 3.165, 5.778], [0.42, 1.969, 9.097], [5.005, 7.987, 9.955], [9.401, 7.14, 5.721], [5.075, 1.674, 8.044], [7.368, 1.929, 20.145], [9.091, 10.004, 23.438], [7.494, 10.06, 19.294], [2.988, 0.3, 15.989], [5.59, 8.54, 22.045], [8.994, 6.079, 19.724], [2.091, 0.763, 21.858], [2.091, 3.288, 22.047], [7.341, 0.797, 23.814], [6.968, 8.734, 17.835], [5.395, 6.828, 15.181], [8.989, 7.628, 18.434], [7.34, 7.421, 22.335], [3.839, 6.048, 23.806], [9.24, 2.289, 18.231], [3.831, 3.249, 18.483], [2.091, 10.005, 23.44], [3.842, 8.856, 23.866], [9.089, 0.757, 21.855], [5.694, 0.577, 19.763], [5.412, 1.947, 18.327], [5.435, 4.397, 17.657], [1.917, 7.223, 18.163], [4.995, 9.498, 18.816], [6.5, 5.558, 16.121], [3.841, 0.798, 23.81], [2.091, 8.538, 22.047], [5.246, 1.892, 13.854], [5.591, 6.014, 21.853], [2.219, 5.932, 19.68], [3.84, 2.173, 22.339], [9.09, 3.283, 22.05], [5.591, 4.757, 23.435], [7.338, 3.607, 23.865], [3.839, 7.424, 22.336], [0.485, 3.482, 17.683], [7.34, 8.855, 23.862], [3.64, 9.312, 17.077], [3.767, 1.669, 20.163], [0.342, 3.604, 23.865], [8.023, 4.222, 16.709], [5.592, 10.006, 23.438], [9.092, 8.534, 22.047], [0.338, 6.046, 23.815], [9.209, 0.752, 19.711], [3.871, 7.035, 20.138], [9.094, 6.007, 21.854], [1.884, 0.769, 19.762], [2.085, 6.012, 21.856], [3.841, 3.607, 23.864], [2.376, 4.74, 17.809], [0.346, 8.569, 18.58], [0.34, 7.418, 22.34], [0.412, 7.153, 20.215], [5.674, 5.921, 19.64], [0.087, 2.187, 16.0], [0.341, 8.854, 23.866], [7.34, 6.048, 23.806], [0.023, 4.825, 19.131], [2.09, 4.756, 23.438], [7.34, 2.17, 22.34], [3.923, 4.538, 19.936], [7.428, 4.724, 19.474], [0.341, 2.169, 22.339], [5.59, 3.29, 22.044], [0.267, 9.899, 20.169], [2.044, 2.22, 18.23], [0.335, 1.987, 20.246], [5.593, 0.764, 21.858], [9.091, 4.755, 23.438], [0.338, 0.795, 23.81], [7.313, 1.477, 16.681], [1.614, 6.361, 16.304], [0.234, 7.818, 16.287], [9.12, 0.788, 16.371], [9.932, 10.325, 17.937], [5.56, 9.368, 16.443], [10.39, 10.354, 14.634], [1.671, 1.141, 14.762], [6.209, 6.857, 17.841], [2.186, 9.781, 18.461], [9.016, 3.946, 14.689], [0.267, 4.827, 16.147], [4.009, 7.249, 13.967], [6.258, 0.053, 14.58], [3.031, 7.863, 15.812], [7.198, 7.169, 20.273], [9.264, 8.073, 14.819], [8.162, 9.28, 16.24], [7.22, 3.007, 18.136], [2.343, 3.021, 14.72], [8.382, 9.482, 13.565], [8.189, 6.415, 15.174], [2.495, 5.692, 14.363], [10.469, 7.304, 13.26]]}, "structure_after_r2SCAN": {"cell_angstrom": [10.5, 10.5, 29.0], "elements": "O Si O O O O O O O O O O O Si Si Si O O Si Si O O O O Si Si O Si Si O Si O Si O O O O Si O Si Si O O O Si O O O O O Si O O O O O O O Si O Si O Si O O Si Si Si Si O O O O Hf O O O Hf O O O Hf O O Hf O O Hf Hf O O Hf O O O O Hf O O O O Hf Hf O Hf O Hf Hf O Hf O O O Hf O O Hf O O Hf O O O Hf Hf O Hf O O O O Hf Hf O O Hf O O O O O Hf O O Zr O Zr O O O Zr O O Nd O Zr Nd O O Zr O Zr O O O O O", "tags": "10011000111011110011001000001110011011000111110101101001111000011100110012112122211122112221111112212122222121121222112122112111221221122111222111111111111111111111111", "positions_angstrom": [[4.216, 9.27, 13.386], [8.002, 7.991, 6.02], [7.133, 3.147, 7.391], [7.98, 6.612, 9.512], [0.921, 6.622, 10.636], [8.863, 3.274, 5.483], [6.727, 7.056, 5.633], [1.797, 2.548, 8.47], [0.46, 9.131, 11.398], [3.9, 4.048, 12.852], [6.263, 3.927, 14.295], [3.029, 1.208, 6.556], [9.178, 0.423, 11.585], [3.025, 9.657, 12.359], [-0.047, 3.041, 11.921], [2.377, 4.144, 13.44], [7.755, 9.486, 5.358], [6.931, 1.698, 5.134], [5.314, 3.218, 13.154], [4.897, 6.738, 10.943], [6.109, 5.636, 7.766], [7.339, 0.576, 7.494], [0.257, 2.734, 10.406], [2.779, 5.827, 8.371], [5.842, 5.8, 6.179], [6.678, 1.872, 8.261], [9.803, 2.257, 7.938], [6.895, 0.259, 5.935], [3.822, 9.05, 9.523], [2.281, 8.106, 12.486], [0.77, 7.645, 11.927], [10.271, 7.116, 8.151], [10.006, 3.238, 6.62], [-0.08, 2.018, 13.151], [6.226, 3.28, 11.78], [5.298, 10.439, 5.938], [7.709, 4.205, 9.622], [7.486, 3.147, 10.812], [10.113, 4.796, 7.066], [2.876, 5.554, 6.772], [8.895, 7.682, 8.809], [7.188, 1.85, 9.818], [8.805, 3.428, 11.84], [3.513, 9.976, 10.83], [9.97, 9.997, 10.51], [8.097, 1.252, 14.023], [8.03, 8.326, 7.604], [3.359, 6.215, 10.856], [1.516, 6.285, 6.187], [5.745, 5.559, 10.307], [9.018, 0.161, 13.21], [4.183, 9.732, 8.103], [2.11, 0.345, 12.872], [0.881, 2.665, 5.971], [4.234, 6.1, 6.048], [9.039, 8.921, 9.8], [5.252, 6.978, 12.467], [2.47, 8.195, 9.267], [2.296, 6.645, 9.712], [3.01, 3.944, 6.578], [10.464, 6.344, 6.727], [6.355, 4.455, 5.363], [4.367, 0.51, 7.141], [1.1, 4.125, 12.379], [0.301, 0.366, 9.422], [6.873, 5.502, 9.196], [2.219, 2.569, 6.89], [7.271, 3.165, 5.778], [0.42, 1.932, 9.056], [5.024, 8.045, 9.96], [9.401, 7.14, 5.721], [5.075, 1.674, 8.044], [7.006, 1.62, 19.849], [8.731, 9.658, 23.127], [7.175, 9.786, 18.957], [2.776, 0.28, 15.764], [5.231, 8.195, 21.734], [8.64, 5.804, 19.424], [1.731, 0.418, 21.547], [1.732, 2.943, 21.735], [6.982, 0.452, 23.503], [6.663, 8.455, 17.514], [4.725, 6.078, 15.13], [8.646, 7.37, 18.134], [6.98, 7.076, 22.023], [3.48, 5.702, 23.494], [8.894, 1.957, 17.958], [3.488, 2.936, 18.175], [1.732, 9.66, 23.128], [3.482, 8.51, 23.554], [8.729, 0.412, 21.544], [5.362, 0.29, 19.455], [5.074, 1.637, 18.01], [5.154, 4.116, 17.467], [1.565, 6.901, 17.877], [4.732, 9.228, 18.433], [6.27, 5.261, 15.949], [3.482, 0.452, 23.498], [1.732, 8.193, 21.736], [4.998, 1.714, 13.54], [5.232, 5.669, 21.542], [1.88, 5.615, 19.382], [3.481, 1.827, 22.028], [8.731, 2.938, 21.738], [5.231, 4.412, 23.124], [6.978, 3.262, 23.553], [3.48, 7.079, 22.025], [0.178, 3.296, 17.382], [6.98, 8.51, 23.55], [3.369, 9.21, 16.746], [3.426, 1.337, 19.838], [-0.018, 3.259, 23.553], [7.799, 3.929, 16.526], [5.232, 9.661, 23.127], [8.733, 8.189, 21.735], [-0.022, 5.7, 23.503], [8.887, 0.421, 19.424], [3.529, 6.713, 19.82], [8.735, 5.662, 21.542], [1.531, 0.464, 19.44], [1.726, 5.667, 21.544], [3.482, 3.262, 23.553], [2.042, 4.447, 17.495], [0.032, 8.261, 18.275], [-0.019, 7.073, 22.028], [0.055, 6.843, 19.908], [5.338, 5.588, 19.33], [-0.23, 2.012, 15.771], [-0.018, 8.509, 23.555], [6.981, 5.703, 23.495], [-0.331, 4.535, 18.858], [1.731, 4.411, 23.126], [6.98, 1.825, 22.029], [3.548, 4.199, 19.641], [7.105, 4.416, 19.224], [-0.018, 1.824, 22.027], [5.231, 2.944, 21.733], [-0.062, 9.574, 19.878], [1.674, 1.956, 17.956], [-0.02, 1.664, 19.957], [5.234, 0.418, 21.546], [8.731, 4.41, 23.127], [-0.021, 0.45, 23.499], [6.976, 1.196, 16.379], [1.326, 6.155, 15.991], [-0.085, 7.598, 16.029], [8.832, 0.571, 16.162], [9.697, 10.068, 17.651], [5.287, 8.963, 16.028], [10.147, 10.22, 14.365], [1.41, 1.135, 14.553], [5.945, 6.574, 17.579], [1.894, 9.476, 18.154], [8.746, 3.62, 14.457], [-0.029, 4.654, 15.826], [3.797, 7.176, 13.845], [6.039, -0.058, 14.389], [2.676, 7.796, 15.553], [6.846, 6.858, 19.971], [8.949, 7.85, 14.59], [7.903, 9.11, 15.96], [6.906, 2.704, 17.889], [2.18, 2.989, 14.543], [8.064, 9.298, 13.296], [7.813, 6.281, 14.979], [2.258, 5.649, 14.092], [10.267, 7.179, 13.086]]}, "notes_on_the_results": {"known_limit": "Where our DFT code holds a lanthanide's 4f shell in the core, it uses pslibrary's PAW files with an added f projector. That projector was set by agreement with VASP, so a repeat in VASP isn't wholly independent. "}, "run_times": ["melt and quench of 2 cells with the learned potential PET-MAD, 64 runs (167 atoms): 2,151 to 5,577 s each on 4 vCPUs (AMD EPYC, Intel Xeon).", "r²SCAN relaxation in our DFT code, 128 runs (167 atoms): 138 to 775 s each on 16 vCPUs (AMD EPYC, Intel Xeon).", "HSE06 single point in our DFT code, 4 runs (167 atoms): 468 to 963 s each on 16 vCPUs (AMD EPYC, Intel Xeon)."]}